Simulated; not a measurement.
{"formula": "ZrSiS", "space_group": "P4/nmm", "property": "the elastic constants, and the bulk, shear and Young's moduli, in a hybrid", "method": {"name": "small strains in a hybrid, starting from the crystal as relaxed in HSEsol", "program": "dft", "run_in": "HSEsol", "as_run": ["The DFT code strained the relaxed crystal in HSEsol. Its stresses are corrected for a coarse k-mesh by runs of r²SCAN. r²SCAN has next to no gap there, so a second coarse mesh checks that correction."], "in_general": "The crystal is strained slightly along each independent direction, in the hybrid that relaxed it and its own magnetic order. Each cell's atoms are relaxed on a coarse k-mesh, and r²SCAN's change of stress on a fine one corrects for that, except in a magnetic or correlated insulator, or where a strain nearly closes r²SCAN's gap. The moduli are Hill's means at 0 K. The DFT code relaxes the crystal and each strained cell's atoms, and gives the stresses. Our own scripts combine them and fit the constants."}, "structure": {"origin_choice": 2, "cell": {"a": 3.522, "c": 7.975}, "sites": [["Zr", "2c", 0.25, 0.25, 0.2712], ["Si", "2a", 0.75, 0.25, 0], ["S", "2c", 0.25, 0.25, 0.6209]], "relaxed_in": "HSEsol", "starting_structure": "a measured one from the Crystallography Open Database"}, "values": {"bulk_modulus_in_GPa": 150, "shear_modulus_in_GPa": 107, "Young's_modulus_in_GPa": 259}, "notes_on_the_results": {"notes": ["The DFT code strained the relaxed crystal in HSEsol. Its stresses are corrected for a coarse k-mesh by runs of r²SCAN. r²SCAN has next to no gap there, so a second coarse mesh checks that correction.", "Elastic constants in GPa (atoms relaxed under strains of about 2%, x along a and y in the plane of a and b): C₁₁ = 293, C₁₂ = 81.5, C₁₃ = 84.8, C₃₃ = 261, C₄₄ = 98.9, C₆₆ = 144.", "A polycrystal, by Hill's mean: bulk modulus 150 GPa, shear modulus 107 GPa, Young's modulus 259 GPa, Poisson's ratio 0.21.", "With 216 k-points on the coarse mesh in place of 128, the bulk and shear moduli are 150 and 107 GPa, and single strains' stiffnesses move by up to 2%.", "Held at HSEsol's lattice and not its own, and with its atoms relaxed, r²SCAN gives a bulk modulus of 158 GPa and a shear modulus of 107 GPa."], "on_the_method": {"caveats": ["With 216 k-points on the coarse mesh in place of 128, the bulk and shear moduli are 150 and 107 GPa, and single strains' stiffnesses move by up to 2%."]}}, "run_times": {"this_calculation": ["r²SCAN relaxation in a fixed cell for the elastic constants, 5 runs (6 atoms, 3,249 k-points): from 11 s (3 steps) to 52 s (4 steps) on 16 vCPUs, summing to 3.1 min.", "HSEsol relaxation in a fixed cell for the elastic constants, 4 runs (6 atoms, 128 k-points, 3 steps): 35 s to 1.9 min each on 16 vCPUs (AMD EPYC), summing to 4.3 min.", "r²SCAN single point for the elastic constants, 8 runs (6 atoms): from 5 s (128 k-points) to 7 s (216 k-points) on 4 vCPUs (Intel Xeon), summing to 46 s.", "r²SCAN single point for the elastic constants, 4 runs (6 atoms, 3,249 k-points): 6 to 16 s each on 16 vCPUs (AMD EPYC), summing to 43 s.", "HSEsol single point for the elastic constants, 4 runs (6 atoms, 216 k-points): 40 to 76 s each on 16 vCPUs, summing to 3.7 min.", "Together these used 3.2 vCPU-hours."]}}